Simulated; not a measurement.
{"formula": "CaAl2Br8", "space_group": "C2/c", "property": "Bader charges", "method": {"name": "r²SCAN+rVV10, with Bader's analysis of the density", "program": "our DFT code", "known_error": "In our tests on over 100 crystals, our DFT code's and VASP's mean charges of an element differed by 0.01 e in the median, and by about 0.3 e at most, in perchlorates, where our DFT code's match a calculation with all the electrons."}, "notes": ["A Bader charge is not an oxidation state: in a salt it's usually smaller, and in an alloy it also counts how the atoms share the space.", "Our own script averages the atoms' charges, and gives any maximum of the density on a bond between two like atoms of a non-metal or metalloid to those atoms.", "The remaining notes are on the crystal's structure and ground state.", "The gap of a halide in r²SCAN+rVV10 is typically 25 to 35% too narrow, by our tests."], "caution": "The crystal's structure or ground state is in some doubt; see the notes after the results.", "values": {"mean_charges_e": {"Ca": 1.57, "Al": 2.36, "Br": -0.79}, "mean_basin_volumes_Å3": {"Ca": 14.0, "Al": 5.3, "Br": 41.1}}, "structure": {"cell": {"a": 18.543, "b": 8.13, "c": 12.748, "beta": 132.35}, "sites": [["Ca", "4e", 0, -0.0253, 0.25], ["Al", "8f", 0.0923, 0.266, 0.5336], ["Br", "8f", 0.0691, 0.2354, 0.1793], ["Br", "8f", 0.0986, 0.2743, 0.723], ["Br", "8f", 0.1641, 0.4956, 0.5403], ["Br", "8f", 0.1694, 0.029, 0.5464]], "relaxed_in": "r²SCAN+rVV10", "starting_structure": "a calculated one from the Alexandria database"}, "ground_state": {"method": "r²SCAN+rVV10", "program": "our DFT code", "energy_above_hull_meV_per_atom": 0, "magnetic_order": "none"}, "notes_on_the_results": {"notes": ["The remaining notes are on the crystal's structure and ground state.", "The crystal's relaxation moved far from the starting structure."]}, "run_times": {"this_property": ["Our DFT code, r²SCAN+rVV10 single point with Bader charges (22 atoms, 60 k-points): 36 s on 16 vCPUs (Intel Xeon)."]}}